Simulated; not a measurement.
{"property": "core-level binding energies and their shifts (XPS)", "surface": "α-cristobalite SiO₂(101) with 4.9 single silanols per nm²", "species": "What this step leaves on the surface.", "step": "Oxidant's insertion, on α-cristobalite SiO₂(101) with 4.9 single silanols per nm²: first SiHMe(OEt)₂ binds at O–H and loses OEt as EtOH; and in this step O₃ enters the grafted atom's bond to Me", "equation": "O–SiHMe(OEt)* + O₃ → O–SiH(OEt)(OOOMe)*", "notation": "A star marks what is bound to the surface. The atoms before a grafted atom count the surface's hydrogens that its ligands have taken, and it may be bonded to more. Me is methyl and OEt is ethoxo.", "molecules": ["SiHMe(OEt)₂, diethoxy(methyl)silane (DEMS)", "O₃, ozone"], "structure_from": "r²SCAN+rVV10 in our DFT code relaxed it, after a search with a learned potential. In that functional the step's energy is -3.01 eV, where a negative one is downhill. That doesn't show that the step occurs, and the product may have lower forms.", "series": ["Core levels after a step on α-cristobalite SiO₂(101) with 4.9 single silanols per nm²: first SiHMe(OEt)₂ binds at O–H and loses OEt as EtOH; and in this step O₃ enters the grafted atom's bond to L, changing which ligand L reacts"], "slab": "The slab was cut from the bulk crystal, with two sheets of tetrahedra. Its lowest layers are held at the bulk's places, and their cut bonds are capped with H. Its top was annealed with the learned potential PET-MAD-S 1.6, and r²SCAN+rVV10 then chose among several forms. Here its cell has 68 O, 33 Si, 24 H and 3 C in all, on 1.63 nm², which makes 0.61 of the added species per nm².", "definition": "A binding energy is the energy that takes one electron out of that atom's core shell, with the other electrons relaxed and the nuclei held, as in the main line of an X-ray photoelectron spectrum (XPS). It counts from the clean face's vacuum level, with the substrate's own lines held where they are on the clean face, as spectra are aligned in practice. A measured spectrum counts from the sample's Fermi level, and so lies several eV lower, so it's the distances between the lines here, the substrate's included, that compare with one. A shift is this line less the other, so that a positive one is a higher binding energy. Its initial-state part is the change in the depth of the shell's Kohn–Sham level without a hole, and its final-state part is the rest, which is negative where the hole is better screened. Satellites, multiplets and vibrations are left out.", "method": "Plane-wave PAW DFT in VASP 6.6.1, in r²SCAN, HSE06 and PBEsol, all on that one structure, with a cutoff of 450 eV, real-space projectors, Gaussian smearing of 0.05 eV, the Γ point, and the Coulomb kernel cut off across the vacuum. The PAW files are O, Si_GW, H and C. Each energy is the difference of two self-consistent total energies, with and without the hole (ΔSCF). The hole is spherical and has no spin, and the rest of the core is frozen. The runs have no spin. The electron leaves the slab. Our own classical correction turns the thin slab, with a hole in every cell, into a thick solid with one hole. It treats the hole as a charge in a layered dielectric (after Komsa and Pasquarello, Phys. Rev. Lett. 110, 095505, 2013), whose permittivity is the slab's own answer to a field in r²SCAN. With a hole the bands' fillings are held, with few or no empty bands, so VASP's warnings of too few bands and of their order are expected. The energy is minimised until a step gains under 3 meV, or for at most 16 steps (twice, if those still gain over 30), in PBEsol from the ground state's orbitals, and then in each other functional from the last one's. That aims at the state which grows out of the ground state, though where the hole pulls an empty level down, electrons can drift into it. Charges are Bader's, from critic2, and count the hole's own. They're only a rough guide to a shift, since a hole makes its atom's basin swell, and the border between two atoms of one element moves easily. So a species' gain of Bader electrons overstates what the hole draws from the slab, most of all where its atom is bonded to the surface. A bond here is a distance within about 0.4 Å of the sum of two covalent radii. For H that is 0.3 Å, so a line's fragment may be named without an H that bridges to the surface.", "scale": "The calculation gives only differences, so each functional is made to match one measured line of each element, which no shift depends on: Si 2p3/2 at 107.1 eV in SiH4 gas (our estimate from the 107.3 eV that Ozaki et al., 2016 give for Si 2p, which we take for the doublet's centre); O 1s at 539.9 eV in H2O gas (as given by Ozaki et al., 2016); C 1s at 290.84 eV in CH4 gas (as given by Wang and Chong, 2025).", "known_errors": "Our lab check was on OH, water and small molecules on oxides, half of them on TiO₂. r²SCAN missed 14 measured shifts between two lines of one element in one sample by 0.30 eV on average, or 11% of their mean size (HSE06 by 0.31 eV and PBEsol by 0.29 eV), and by 1.1 at most, and had the right sign in 14 of the 14 of 0.2 eV or more. It missed 4 distances between lines of unlike elements by 0.34 eV on average, or 0.16% (HSE06 by 0.26 eV and PBEsol by 0.53 eV), and by 0.5 at most. That met our own marks. It had no case like this one, with such a species on this sort of substrate, so these values' errors may be larger. On the molecules by which we chose the PAW files, r²SCAN's shifts differed on average from those of all-electron PySCF, whose whole core relaxes, by 0.18 eV for Si (7%; 6 molecules; 0.11 eV in the final-state part alone), 0.03 eV for O (2%; 8 molecules; 0.05 eV in the final-state part alone) and 0.05 eV for C (1%; 10 molecules; 0.03 eV in the final-state part alone). In tests on a few insulators and semiconductors, a line moved by 0.03 eV on average and 0.16 at most with the holes twice as far apart, at the same coverage (21 holes, in PBEsol); by 0.03 eV on average and 0.10 at most with a thicker slab (9 holes, in PBEsol); by 0.01 eV on average and 0.08 at most with a finer k-mesh (15 holes, in PBEsol); by 0.03 eV on average and 0.13 at most with a cutoff of 600 eV and exact projectors (9 holes, in r²SCAN). Between our thin slabs of one compound, the distance of the substrate's own lines from each other varies by up to about 0.4 eV (0.7 in SrTiO₃). No shift of a surface species from a free molecule was checked against measurements, and such a one also has the error of the face's vacuum level. The lines are for this coverage, and include the field of the species in the other cells. In three PBEsol tests outside metals, a quarter of the coverage moved a line by 0.14 to 0.37 eV, or 14 to 27% of the species' change to the vacuum level. A line also depends on its structure: bonds 0.02 Å shorter moved one molecule's Hf 4f by 0.22 eV.", "substrate": {"about": "Its own lines are of a hole on one atom near the clean slab's middle, which is only 4 Å under its outermost atoms, moved by their initial-state shifts to the mean of that element's atoms there.", "binding_energy_eV": {"Si 2p3/2": {"r²SCAN": 108.64, "HSE06": 108.69, "PBEsol": 108.4}, "O 1s": {"r²SCAN": 537.97, "HSE06": 537.95, "PBEsol": 537.94}}, "electronic_permittivity_in_the_slab's_middle_in_r²SCAN": 2.2, "change_of_the_vacuum_level_from_the_clean_face's_in_r²SCAN_eV": -0.29}, "lines": [{"line": "Si 2p3/2", "atom": "Si1", "which_is": "Si in C3H9O4Si, bonded to H and 2 O, and to O of the surface", "atoms_like_it_with_itself": 1, "bond_lengths_ang": {"H": [1.47], "O": [1.63, 1.66], "surface O": [1.61]}, "height_over_the_clean_face's_outermost_heavy_atom_ang": 1.2, "binding_energy_eV": {"r²SCAN": 108.05, "HSE06": 108.14, "PBEsol": 107.85}, "shifts": [{"from": "the substrate's own line", "eV": {"r²SCAN": -0.59, "HSE06": -0.55, "PBEsol": -0.55}, "initial-state_part_in_r²SCAN_eV": -0.55, "final-state_part_in_r²SCAN_eV": -0.04}, {"from": "free SiHMe(OEt)2's Si bonded to H, 2 O and C", "eV": {"r²SCAN": 1.08, "HSE06": 1.14, "PBEsol": 0.95}, "initial-state_part_in_r²SCAN_eV": 1.61, "final-state_part_in_r²SCAN_eV": -0.53}], "in_r²SCAN": {"bader_charge_without_and_with_the_hole_e": [3.06, 3.02], "species'_gain_of_bader_electrons_with_the_hole": 0.22, "correction_for_the_hole's_images_already_included_eV": 2.18}}, {"line": "O 1s", "atom": "O2", "which_is": "O in C3H9O4Si, bonded to O and C", "atoms_like_it_with_itself": 1, "bond_lengths_ang": {"O": [1.4], "C": [1.43]}, "height_over_the_clean_face's_outermost_heavy_atom_ang": 1.1, "doubt": "Its energy was slow to settle, probably as electrons drifted into a level that the hole pulls down. So every functional's value may include some or all of that transfer, and a measured line may be split, or lie higher. ", "binding_energy_eV": {"r²SCAN": 539.64, "HSE06": 539.72, "PBEsol": 539.67}, "shifts": [{"from": "the substrate's own line", "eV": {"r²SCAN": 1.67, "HSE06": 1.77, "PBEsol": 1.72}, "initial-state_part_in_r²SCAN_eV": 1.84, "final-state_part_in_r²SCAN_eV": -0.17}, {"from": "free O3's O bonded to O", "eV": {"r²SCAN": -2.11, "HSE06": -2.03, "PBEsol": -2.11}, "initial-state_part_in_r²SCAN_eV": -0.75, "final-state_part_in_r²SCAN_eV": -1.36}], "in_r²SCAN": {"bader_charge_without_and_with_the_hole_e": [-0.53, -0.29], "species'_gain_of_bader_electrons_with_the_hole": 0.06, "correction_for_the_hole's_images_already_included_eV": 2.23}}, {"line": "C 1s", "atom": "C3", "which_is": "C in C3H9O4Si, bonded to 3 H and O", "atoms_like_it_with_itself": 1, "bond_lengths_ang": {"H": [1.09, 1.09, 1.09], "O": [1.43]}, "height_over_the_clean_face's_outermost_heavy_atom_ang": 1.7, "binding_energy_eV": {"r²SCAN": 291.9, "HSE06": 291.95, "PBEsol": 291.81}, "shifts": [{"from": "free SiHMe(OEt)2's C bonded to 3 H and Si", "eV": {"r²SCAN": 1.88, "HSE06": 1.91, "PBEsol": 1.73}, "initial-state_part_in_r²SCAN_eV": 2.24, "final-state_part_in_r²SCAN_eV": -0.36}], "in_r²SCAN": {"bader_charge_without_and_with_the_hole_e": [0.5, -0.6], "species'_gain_of_bader_electrons_with_the_hole": 0.05, "correction_for_the_hole's_images_already_included_eV": 2.24}}, {"line": "O 1s", "atom": "O4", "which_is": "O in C3H9O4Si, bonded to C and Si", "atoms_like_it_with_itself": 1, "bond_lengths_ang": {"C": [1.44], "Si": [1.63]}, "hydrogen_bonds": ["accepted from O, 1.68 Å from the H"], "height_over_the_clean_face's_outermost_heavy_atom_ang": 1.3, "binding_energy_eV": {"r²SCAN": 538.15, "HSE06": 538.14, "PBEsol": 538.22}, "shifts": [{"from": "the substrate's own line", "eV": {"r²SCAN": 0.17, "HSE06": 0.19, "PBEsol": 0.28}, "initial-state_part_in_r²SCAN_eV": 0.28, "final-state_part_in_r²SCAN_eV": -0.11}, {"from": "free SiHMe(OEt)2's O bonded to C and Si", "eV": {"r²SCAN": 0.53, "HSE06": 0.54, "PBEsol": 0.5}, "initial-state_part_in_r²SCAN_eV": 1.27, "final-state_part_in_r²SCAN_eV": -0.74}], "in_r²SCAN": {"bader_charge_without_and_with_the_hole_e": [-1.38, -0.79], "species'_gain_of_bader_electrons_with_the_hole": 0.11, "correction_for_the_hole's_images_already_included_eV": 2.2}}, {"line": "O 1s", "atom": "O5", "which_is": "O in C3H9O4Si, bonded to 2 O", "atoms_like_it_with_itself": 1, "bond_lengths_ang": {"O": [1.4, 1.49]}, "height_over_the_clean_face's_outermost_heavy_atom_ang": 2.1, "doubt": "Its energy was slow to settle, probably as electrons drifted into a level that the hole pulls down. So every functional's value may include some or all of that transfer, and a measured line may be split, or lie higher. ", "binding_energy_eV": {"r²SCAN": 540.5, "HSE06": 540.72, "PBEsol": 540.49}, "shifts": [{"from": "the substrate's own line", "eV": {"r²SCAN": 2.53, "HSE06": 2.77, "PBEsol": 2.55}, "initial-state_part_in_r²SCAN_eV": 3.04, "final-state_part_in_r²SCAN_eV": -0.51}, {"from": "free O3's O bonded to 2 O", "eV": {"r²SCAN": -6.79, "HSE06": -6.8, "PBEsol": -6.76}, "initial-state_part_in_r²SCAN_eV": -4.56, "final-state_part_in_r²SCAN_eV": -2.23}], "in_r²SCAN": {"bader_charge_without_and_with_the_hole_e": [-0.07, 0.01], "species'_gain_of_bader_electrons_with_the_hole": 0.08, "correction_for_the_hole's_images_already_included_eV": 2.23}}, {"line": "O 1s", "atom": "O6", "which_is": "O in C3H9O4Si, bonded to O and Si", "atoms_like_it_with_itself": 1, "bond_lengths_ang": {"O": [1.49], "Si": [1.66]}, "height_over_the_clean_face's_outermost_heavy_atom_ang": 2.1, "doubt": "Its energy was slow to settle, probably as electrons drifted into a level that the hole pulls down. So every functional's value may include some or all of that transfer, and a measured line may be split, or lie higher. ", "binding_energy_eV": {"r²SCAN": 538.34, "HSE06": 538.51, "PBEsol": 538.29}, "shifts": [{"from": "the substrate's own line", "eV": {"r²SCAN": 0.37, "HSE06": 0.56, "PBEsol": 0.35}, "initial-state_part_in_r²SCAN_eV": 0.98, "final-state_part_in_r²SCAN_eV": -0.61}, {"from": "free O3's O bonded to O", "eV": {"r²SCAN": -3.41, "HSE06": -3.24, "PBEsol": -3.48}, "initial-state_part_in_r²SCAN_eV": -1.61, "final-state_part_in_r²SCAN_eV": -1.8}], "in_r²SCAN": {"bader_charge_without_and_with_the_hole_e": [-0.84, -0.49], "species'_gain_of_bader_electrons_with_the_hole": 0.08, "correction_for_the_hole's_images_already_included_eV": 2.24}}, {"line": "C 1s", "atom": "C7", "which_is": "C in C3H9O4Si, bonded to 2 H, O and C", "atoms_like_it_with_itself": 1, "bond_lengths_ang": {"H": [1.09, 1.09], "O": [1.44], "C": [1.51]}, "height_over_the_clean_face's_outermost_heavy_atom_ang": 2.1, "binding_energy_eV": {"r²SCAN": 292.33, "HSE06": 292.38, "PBEsol": 292.27}, "shifts": [{"from": "free SiHMe(OEt)2's C bonded to 2 H, O and C", "eV": {"r²SCAN": 0.16, "HSE06": 0.19, "PBEsol": 0.12}, "initial-state_part_in_r²SCAN_eV": 0.72, "final-state_part_in_r²SCAN_eV": -0.56}], "in_r²SCAN": {"bader_charge_without_and_with_the_hole_e": [0.51, -0.56], "species'_gain_of_bader_electrons_with_the_hole": 0.08, "correction_for_the_hole's_images_already_included_eV": 2.26}}, {"line": "C 1s", "atom": "C8", "which_is": "C in C3H9O4Si, bonded to 3 H and C", "atoms_like_it_with_itself": 1, "bond_lengths_ang": {"H": [1.09, 1.09, 1.09], "C": [1.51]}, "height_over_the_clean_face's_outermost_heavy_atom_ang": 1.6, "binding_energy_eV": {"r²SCAN": 290.48, "HSE06": 290.49, "PBEsol": 290.44}, "shifts": [{"from": "free SiHMe(OEt)2's C bonded to 3 H and C", "eV": {"r²SCAN": -0.16, "HSE06": -0.15, "PBEsol": -0.21}, "initial-state_part_in_r²SCAN_eV": 0.53, "final-state_part_in_r²SCAN_eV": -0.69}], "in_r²SCAN": {"bader_charge_without_and_with_the_hole_e": [-0.04, -1.12], "species'_gain_of_bader_electrons_with_the_hole": 0.06, "correction_for_the_hole's_images_already_included_eV": 2.23}}, {"line": "O 1s", "atom": "O9", "which_is": "surface O bonded to Si, and to Si of the species", "atoms_like_it_with_itself": 1, "bond_lengths_ang": {"Si": [1.61], "species Si": [1.61]}, "height_over_the_clean_face's_outermost_heavy_atom_ang": -0.3, "binding_energy_eV": {"r²SCAN": 538.01, "HSE06": 537.98, "PBEsol": 537.97}, "shifts": [{"from": "the substrate's own line", "eV": {"r²SCAN": 0.04, "HSE06": 0.03, "PBEsol": 0.03}, "initial-state_part_in_r²SCAN_eV": 0.02, "final-state_part_in_r²SCAN_eV": 0.02}], "in_r²SCAN": {"bader_charge_without_and_with_the_hole_e": [-1.63, -0.91], "correction_for_the_hole's_images_already_included_eV": 2.06}}], "agreement_of_the_functionals": {"shifts_whose_sign_they_agree_on": 13, "shifts_whose_sign_they_disagree_on": 0, "other_shifts_within_0.1_eV_of_zero_in_one_or_more": 1, "their_mean_span": "0.12 eV, or 7% of the shifts' mean size"}, "clean_face's_top_atoms'_binding_energies_in_r²SCAN_eV": ["O bonded to H and Si, 0.3 Å deep: 538.52", "Si bonded to 4 O, 1.4 Å deep: 108.74", "O bonded to 2 Si, 1.3 Å deep: 538.13", "Si bonded to 4 O, 1.8 Å deep: 108.64", "O bonded to 2 Si, 1.9 Å deep: 538.04", "Si bonded to 4 O, 2.3 Å deep: 108.73", "O bonded to 2 Si, 2.9 Å deep: 537.98", "Si bonded to 4 O, 2.9 Å deep: 108.63"], "structure": {"about": "In Å, with z along the outward normal. The atoms with lines are numbered, and the rest of the species and the slab's nearest atoms follow.", "cell_ang": [[12.857, 0.0, 0.0], [-2.052, 12.692, 0.0], [0.0, 0.0, 22.0]], "atoms": ["Si1 0.00 0.00 0.00", "O2 -3.07 -0.96 -0.12", "C3 -4.17 -0.27 0.47", "O4 0.69 1.48 0.04", "O5 -2.06 -1.08 0.85", "O6 -1.36 0.23 0.93", "C7 1.76 1.90 0.93", "C8 2.39 3.15 0.36", "O9 -0.42 -0.32 -1.52", "H 0.86 -1.05 0.56", "H -4.52 -0.80 1.35", "H -4.93 -0.27 -0.31", "H -3.89 0.76 0.71", "H 3.20 3.47 1.01", "H 1.66 3.96 0.29", "H 2.80 2.96 -0.63", "H 2.48 1.09 0.99", "H 1.33 2.09 1.92", "Si -0.56 -0.96 -2.98", "H -0.25 2.68 -0.68", "O 3.13 -0.08 -1.19", "O -4.60 -1.51 -2.55", "O 0.00 0.12 -4.05", "O 0.30 -2.32 -3.07", "O -0.86 3.30 -1.14", "O -2.07 -1.39 -3.33", "O 2.00 1.53 -2.96", "O 4.58 1.68 -2.53", "H 3.18 -1.05 -1.19", "H -3.01 2.88 -1.20", "O 0.84 4.90 -2.51", "O -3.93 2.88 -1.50", "Si 3.32 0.66 -2.61", "O -6.19 -3.21 -1.20", "Si -5.86 -2.51 -2.63", "O 3.36 5.05 -3.21", "Si 0.81 1.53 -4.05", "O -3.39 0.82 -3.11", "Si -3.54 -0.74 -3.50", "Si -0.44 3.91 -2.58"]}, "run_times": ["the ground state of a slab in VASP, in PBEsol and then r²SCAN and then HSE06, with its answer to a field (128 atoms): 1,706 s on 16 vCPUs (AMD EPYC).", "a core hole of a slab in VASP, in PBEsol and then r²SCAN and then HSE06, 9 runs (128 atoms): 644 to 1,338 s each on 16 vCPUs (AMD EPYC, Intel Xeon)."]}